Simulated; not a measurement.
{"formula": "Ba3Se2S", "space_group": "P-3m1", "property": "lattice thermal conductivity", "of": {"temperature_K": 300}, "method": {"name": "the phonons' Boltzmann equation with three-phonon, four-phonon and isotope scattering, and wave-like tunnelling between branches, on forces from r²SCAN+rVV10", "program": "The DFT code, phono3py 4.13 and FourPhonon 1.3, with our own scripts for the force constants", "known_error": "In our test of r²SCAN near 300 K on 44 crystals that are bonded in three dimensions, it lay typically 13% above single crystals' measured values and 50% above polycrystals', and one in ten was off by a factor of 2."}, "notes": ["Se and S are ordered here on sites with like surroundings, over which a real sample may mix them at random. The conductivity is the ordered model's. Scattering by disorder is left out, so the disordered alloy's may be several times lower, above all where it mixes unlike masses.", "The conductivity is a mean over directions, for the perfect lattice as it is at 0 K, whether or not that survives to this temperature.", "The force constants were fitted to the forces in 124 randomly displaced supercells, with Born charges found by perturbation theory with r²SCAN.", "The strongest bonds set the cubic forces' share, which says little of a loosely held atom.", "The carriers' medians are weighted by the heat that each mode carries, and that of the free path needn't be the product of the other two. These medians follow whichever modes still carry the heat, so more scattering can raise them.", "Branches are counted from the lowest at each wavevector.", "The phonons' mesh has 2,023 wavevectors, and a listed mode's share of the heat is that of all its equivalent wavevectors together. The modes nearest Γ also stand for the longer waves that the mesh misses, so their shares, and those of the lowest frequencies, depend on the mesh.", "Tunnelling between branches is in the conductivity, and is left out of the shares of the heat and of the medians.", "The grains' walls are taken to scatter every phonon. The values by axis within one grain include tunnelling.", "An element's sites are numbered in the order in which the structure lists them.", "Wavevectors q are in the reciprocal axes of the conventional cell.", "The remaining notes are on the crystal's structure and ground state.", "The gap in r²SCAN+rVV10 is typically 20 to 30% too narrow, by our tests."], "values": {"conductivity_W_per_m_K": 5.5, "conductivity_by_axis_W_per_m_K": {"a": 5.5, "b": 5.5, "c": 5.7}, "isotopically_pure_conductivity_W_per_m_K": 5.6, "conductivity_in_100_nm_grains_W_per_m_K": 3.7, "conductivity_by_axis_within_one_100_nm_grain_W_per_m_K": {"a": 3.8, "b": 3.8, "c": 3.5}, "frequency_below_which_heat_is_carried_in_100_nm_grains_cm-1": {"50%": 60, "90%": 97}, "percent_of_heat_by_the_lowest_three_branches_in_100_nm_grains": 56, "lattice_thermal_diffusivity_mm2_per_s": 4.8, "isochoric_heat_capacity_MJ_per_m3_K": 1.16, "heat_carriers": {"median_free_path_nm": 32, "median_speed_km_per_s": 1.8, "median_lifetime_ps": 17, "percent_of_heat_capacity_that_carries_half_the_heat": 4.5}, "frequency_below_which_heat_is_carried_cm-1": {"50%": 53, "90%": 91}, "percent_of_heat_by_frequency_cm-1": {"0 to 20": 16, "20 to 40": 21, "40 to 60": 26, "60 to 80": 22, "80 to 100": 10, "100 to 120": 3, "over 120": 2}, "percent_of_heat_by_branch": {"1": 29, "2": 20, "3": 18, "4": 7, "5": 7, "6": 5, "7 to 18": 15}, "modes_that_carry_the_most_heat": [{"branch": 2, "at": "q = (1/17, 0, 1/7)", "equivalent_wavevectors": 6, "frequency_cm-1": 12, "speed_km_per_s": 1.8, "lifetime_ps": 410, "percent_of_heat": 2.4}, {"branch": 3, "at": "q = (0, 0, 1/7)", "equivalent_wavevectors": 2, "frequency_cm-1": 15, "speed_km_per_s": 3.6, "lifetime_ps": 280, "percent_of_heat": 2.4}, {"branch": 1, "at": "q = (1/17, 0, 1/7)", "equivalent_wavevectors": 6, "frequency_cm-1": 12, "speed_km_per_s": 1.9, "lifetime_ps": 380, "percent_of_heat": 2.3}, {"branch": 1, "at": "q = (1/17, 1/17, 0)", "equivalent_wavevectors": 6, "frequency_cm-1": 16, "speed_km_per_s": 1.9, "lifetime_ps": 350, "percent_of_heat": 1.9}, {"branch": 3, "at": "q = (1/17, 0, 0)", "equivalent_wavevectors": 6, "frequency_cm-1": 19, "speed_km_per_s": 4.2, "lifetime_ps": 46, "percent_of_heat": 1.6}, {"branch": 1, "at": "q = (2/17, 1/17, 1/7)", "equivalent_wavevectors": 12, "frequency_cm-1": 25, "speed_km_per_s": 1.8, "lifetime_ps": 140, "percent_of_heat": 1.1}, {"branch": 3, "at": "q = (0, 1/17, 1/7)", "equivalent_wavevectors": 6, "frequency_cm-1": 25, "speed_km_per_s": 3.8, "lifetime_ps": 41, "percent_of_heat": 1.0}, {"branch": 1, "at": "q = (0, 1/17, 1/7)", "equivalent_wavevectors": 6, "frequency_cm-1": 13, "speed_km_per_s": 2.5, "lifetime_ps": 90, "percent_of_heat": 1.0}], "heat_capacity_weighted_anharmonic_linewidth_percent_of_frequency": 1.4, "cubic_forces_at_classical_thermal_displacements_percent_of_harmonic": 20, "four_phonon_percent_of_heat_carrying_phonons_scattering": 10, "tunnelling_percent_of_conductivity": 2}, "structure": {"cell": {"a": 4.621, "c": 11.323}, "sites": [["Ba", "1a", 0, 0, 0], ["Ba", "2d", "1/3", "2/3", 0.3405], ["Se", "2d", "1/3", "2/3", 0.8298], ["S", "1b", 0, 0, 0.5]], "relaxed_in": "r²SCAN+rVV10", "starting_structure": "a calculated one from the Open Quantum Materials Database"}, "ground_state": {"method": "r²SCAN+rVV10", "program": "dft", "energy_above_hull_meV_per_atom": 4, "magnetic_order": "none"}, "notes_on_the_results": {"notes": ["The conductivity would be 14% higher without four-phonon scattering, and 2% lower in the relaxation-time approximation.", "Our own correction for the longest sound waves, which phono3py's mesh samples poorly, gives 6% of the conductivity.", "By the fitted force constants, the lowest optical mode at Γ is 63 cm⁻¹, moving the atoms mostly perpendicular to c, with 83% of its kinetic energy on Ba (83% on Ba2) and 17% on Se; and the lowest mode of the waves that double the cell, at A, is 36 cm⁻¹, moving the atoms mostly perpendicular to c, with 69% of its kinetic energy on Ba (45% on Ba1 and 23% on Ba2) and 31% on Se. Under 40 cm⁻¹ the fit can be off by tens of cm⁻¹, and can hide a weak instability. A mode can be low because its atoms are heavy, so these shares needn't show which atom is held most loosely.", "A separate calculation of its harmonic spectrum, by frozen waves, found no imaginary mode at its own wavevectors."]}, "run_times": {"this_property": ["Drawing of randomly displaced supercells: 1 s on 4 vCPUs (AMD EPYC).", "r²SCAN+rVV10 single point, 64 runs: from 7 s (30 atoms, 2×2×2 k-mesh) to 17 s (30 atoms, 20 k-points) on 16 vCPUs (AMD EPYC), summing to 10 min.", "r²SCAN+rVV10 single point, 64 runs: from 11 s (18 atoms, 2×2×2 k-mesh) to 37 s (24 atoms, 8 k-points) on 4 vCPUs, summing to 23 min.", "r²SCAN DFPT permittivity and Born charges with their ground state (6 atoms, 72 k-points, further k-points of its own for the field's response): 31 s on 4 vCPUs (AMD EPYC).", "phono3py and FourPhonon, phonon Boltzmann transport with three-phonon scattering and randomly sampled four-phonon processes, after a fit of force constants to given forces (6 atoms, 2,023 three-phonon q-points): 2.7 min on 16 vCPUs (AMD EPYC).", "Together these used 5.0 vCPU-hours."]}}